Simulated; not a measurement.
{"formula": "BaNi3Ge2", "space_group": "C2/m", "property": "optical response and colour of a metal", "method": {"name": "r²SCAN", "program": "dft", "known_error": "In our tests on 21 metals, its reflectance near 633 nm missed the measured one by 4 percentage points in the median, but by 19 to 28 in copper, TiN and AuAl₂, and in an earlier test by 38 in VN."}, "notes": ["The spectrum is that of independent particles, without local fields or spin–orbit coupling. The free electrons' damping isn't calculated, but taken as 0.1 eV. The transitions between bands are smeared by 0.1 eV, and their lifetimes, which would smooth peaks and dips, are left out.", "A reflectance is a flat surface's at normal incidence, and the colour is that of its mirror reflection in daylight. They and ε are means over polarisations. The film is free-standing and has that mean ε, and the sunlight is AM1.5G. The sphere is far smaller than the wavelength, and a value for a range is a mean over photon energy.", "The lowest plasmon is taken as the first energy at which ε₁ rises through zero with an ε₂ under 2, or under 5 if that zero is sharp. The strongest peak of energy loss can lie far higher. Over 8 eV ε₁ often grazes zero, so the plasmon can be many eV wide, and another zero could have counted. Its energy hasn't been tested against measurement."], "caution": "The crystal's structure or ground state is in some doubt; see the notes after the results.", "structure": {"cell": {"a": 15.202, "b": 3.93, "c": 7.951, "beta": 113.27}, "sites": [["Ba", "4i", 0.1436, 0, 0.0612], ["Ni", "4i", 0.042, 0, 0.3991], ["Ni", "4i", 0.3116, 0, 0.5428], ["Ni", "4i", 0.416, 0, 0.3741], ["Ge", "4i", 0.185, 0, 0.65], ["Ge", "4i", 0.4728, 0, 0.7561]], "relaxed_in": "r²SCAN", "starting_structure": "a calculated one from the Alexandria database"}, "values": {"unscreened_plasma_energy_of_free_electrons_eV": 2.86, "least_unscreened_plasma_energy_over_polarisations_eV": 1.85, "polarisation_of_plasmon_and_onset": "in the direction in which the crystal conducts best", "lowest_plasmon_eV": 12.51, "interband_onset_eV": null, "reflectance_percent": {"450 nm": 41, "550 nm": 49, "633 nm": 53, "650 nm": 54}, "permittivity_at_633_nm": {"ε1": -3.4, "ε2": 11}, "interband_ε2": {"0.5 eV": 89, "0.75 eV": 48, "1 eV": 28, "1.25 eV": 23, "1.5 eV": 17, "2 eV": 11, "3 eV": 7.9, "5 eV": 6.4}, "plasmonic_quality_−ε1/ε2_at_633_nm": 0.3, "colour_CIELAB": {"L*": 75, "a*": 1, "b*": 8, "C*": 8}, "sunlight_absorbed_by_an_opaque_piece_percent": 42, "daylight_through_a_10_nm_film_percent": 39, "width_of_hyperbolic_range_eV": 0.0, "absorption_of_a_small_sphere_in_water_um2_per_um3": {"400 to 700 nm": 25, "700 to 1350 nm": 6.4}, "mean_interband_ε2_from_800_to_2500_nm": 36}, "ground_state": {"method": "r²SCAN", "program": "dft", "energy_above_hull_meV_per_atom": 61, "magnetic_order": "none"}, "notes_on_the_results": {"notes": ["The free electrons' plasma energy is 2.86 eV (3.7 along b, 2.7 at 6° from a and 1.9 nearly perpendicular to the ab plane). The plasmon is given for light polarised in the direction in which the crystal conducts best. That polarisation's ε₁ first rises through zero at 3.98 eV, but with an ε₂ of 5.6 that is too damped to count as a plasmon. The lowest zero that is sharp, or has little loss, is the plasmon at 12.51 eV.", "For light polarised in the direction in which the crystal conducts best, the ε₂ of the transitions between bands is already over 1 at 0.3 eV, the lowest energy that is looked at, so no onset is given. A clear window, in which it stays under 1 just above the plasmon, is looked for only where the plasmon lies under 5 eV.", "At 633 nm, by axis, ε is −6.5 + 12i along b, −5.6 + 9.9i at 15° from a and 1.9 + 12i at 38° from c. Depending on the polarisation, the reflectance runs from 43 to 59%, a contrast of 16 points.", "The absorption of a small sphere of it in water has no strong, clear peak between 0.5 and 5 eV, but rises to 60 μm² per μm³ by 5 eV. The sphere's plasmon needs ε₁ near −3.5 and a small ε₂.", "From 1.62 eV to 4.29 eV, ε₁ is negative for one polarisation and positive for another, and that is the widest of several such stretches. But to count as hyperbolic it has to be larger in size than ε₂ in both, and no such range is 0.05 eV wide. Within that stretch it comes nearest at 3.16 eV, where ε is −2.3 + 7.5i along b and 3.2 + 8.1i nearly perpendicular to the ab plane.", "The remaining notes are on the crystal's structure and ground state.", "Another structure of this formula, one built by analogy with a form of SrNi₃Ge₂, in space group P6_3/mmc, lies 38 meV per atom below the crystal."]}, "run_times": {"this_property": ["r²SCAN single point with independent-particle optics (12 atoms, 324 k-points, 198 bands, k·p interpolation between the k-points): 93 s on 16 vCPUs (Intel Xeon)."]}}